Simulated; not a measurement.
{"material": "Nb₃Te on 3C-SiC(110)", "family": "contacts to silicon carbide", "design": {"semiconductor": "3C-SiC", "face": "(110)", "contact": "Nb3Te"}, "name": "Nb₃Te on 3C-SiC(110)", "semiconductor": "3C-SiC", "semiconductor_face": "(110)", "contact": "Nb3Te", "contact_structure": "relaxed from COD 1523365", "contact_space_group": "Pm-3n", "spin": "none, so any magnetic order is left out", "terminating_element": null, "segregated_element": null, "method": "Periodic cells of alternating semiconductor and contact, each with two interfaces and its own orientation of the contact, which takes the strain. The learned potential PET-MAD chose each cell's endings and arrangement. Our DFT code then relaxed all but the semiconductor's middle in r²SCAN (PAW, 480 eV). A barrier joins r²SCAN's Fermi level to the bulk's HSE06 band edges through the electrostatic potential in that middle, with spin–orbit coupling in the valence edge. It and the interface energy are means of the cell's two interfaces. The interface energy is against the bulk semiconductor and the strained contact, whose strain energy is the learned potential's, at the chemical potentials given, which are in the middle of any range that is left free, and against the pure element for any added atoms. That with no reservoir has each cell at the potentials that favour it least, of those that the two crystals allow. A relaxation has settled once its forces are under 0.12 eV/Å and the next step promises under 0.03 eV, or once they are under 0.35 eV/Å and two steps have gained under 0.03 eV.", "check_against_measurements": {"summary": "This method failed its comparison with measurements on such contacts. Against 8 published barriers of cleanly laid or reacted contacts on bare 6H-SiC, it was 0.39 eV off (root mean square), and 0.18 eV too high on average. Seven more, on oxygen-covered 3C-SiC, were 0.71 eV too low. Over all 15, the difference between two contacts was 0.51 eV off, which is worse than the 0.41 eV of predicting none, and had the right sign in only 12 of 23 pairs that differ by 0.2 eV or more. Most compounds, and interface energies, are unchecked. The calculated gaps are 0.11 to 0.14 eV under the measured ones in Hara's thesis (Kyoto University). So these values are this method's, and aren't known to be a real contact's.", "properties": {}}, "notes": ["with one cell, the barrier is that of the arrangement found, and another search could give a different one", "every interface is clean and at 0 K; the search lets the outer 3 to 4 Å of each crystal mix, which for a reactive metal can take up most or all of the contact, as that may be only 11 Å thick", "the search is short and can miss the lowest arrangement, and the barriers have no image lowering or band bending", "the k-mesh is shifted to leave out the zone's centre, so states at a band's very edge aren't sampled; a negative barrier means that the Fermi level lies in the band, and its size is rough", "VASP supplied the band edges' small steps from the k-mesh to the true extrema, and the spin–orbit shift"], "electron_barrier_eV": 0.43, "hole_barrier_eV": 1.79, "hse06_band_gap_eV": 2.22, "interface_energy_J_per_m2": 1.69, "interface_energy_with_no_reservoir_J_per_m2": 1.81, "values_are": "means over the cells", "cells_without_a_result": 0, "barrier_standard_error_eV": 0.27, "barrier_standard_error_is": "from the 0.27 eV by which such a contact's cells usually scatter", "chemical_potentials_against_the_elements_eV": {"Si": -0.36, "C": -0.36, "Nb": -0.15, "Te": -0.46}, "cells": [{"contact_face": "(110)", "contact_strains_percent": [1.2, 1.2], "area_angstrom2": 40.2, "formula": "C47Nb22Si47Te6", "electron_barrier_eV": 0.43, "hole_barrier_eV": 1.79, "interface_energy_J_per_m2": 1.69, "rough_electron_barriers_at_the_semiconductors_upper_and_lower_faces_from_the_field_in_its_middle_eV": [0.31, 0.55], "k_mesh": [6, 4, 1], "largest_force_eV_per_angstrom": 0.067, "relaxation_settled": true, "thickest_mixed_layer_angstrom": 0.0, "contact_atoms": 28, "contact_atoms_over_3.6_angstrom_from_the_semiconductors": 16, "structure_from_the_learned_potential": {"lattice_angstrom": [[3.079, 4.354, 0.0], [-6.157, 4.354, 0.0], [2.95, -1.986, 37.303]], "species": ["Nb", "Nb", "Te", "Te", "Nb", "Nb", "Nb", "Nb", "C", "C", "Si", "C", "Si", "Si", "C", "Si", "Si", "Si", "C", "C", "C", "Si", "C", "C", "Si", "Si", "C", "C", "Si", "Si", "Si", "C", "Si", "C", "Si", "C", "Si", "C", "Si", "C", "Si", "C", "Si", "C", "Si", "C", "Si", "C", "Si", "C", "Si", "C", "Si", "C", "Si", "C", "Si", "C", "Si", "C", "Si", "C", "Si", "C", "Si", "C", "Si", "C", "Si", "C", "Si", "C", "Si", "C", "Si", "C", "Si", "C", "Si", "C", "Si", "Si", "C", "Si", "C", "C", "Si", "C", "C", "C", "Si", "Si", "C", "Si", "Si", "Si", "C", "C", "Si", "C", "Si", "C", "Nb", "Nb", "Nb", "Nb", "Nb", "Nb", "Te", "Te", "Nb", "Nb", "Nb", "Nb", "Nb", "Nb", "Te", "Te", "Nb", "Nb", "Nb", "Nb"], "cartesian_positions_angstrom": [[-4.614, 5.96, -15.797], [-1.417, 7.051, -15.776], [-2.17, 4.27, -14.816], [2.236, 4.448, -14.791], [-0.007, 2.66, -13.723], [0.028, 6.058, -13.622], [-3.032, 6.524, -13.46], [-4.534, 4.314, -13.127], [-0.013, 3.354, -11.606], [-3.154, 3.239, -11.584], [-1.548, 2.265, -11.54], [-3.017, 7.633, -11.522], [1.521, 2.268, -11.48], [-1.528, 6.458, -11.406], [-1.531, 1.103, -10.042], [0.012, 4.361, -10.047], [-3.097, 4.325, -10.043], [0.006, 0.018, -10.033], [-4.616, 5.447, -10.003], [-1.553, 5.373, -9.935], [0.011, 3.269, -8.494], [-1.535, 2.183, -8.48], [-3.091, 3.253, -8.483], [-3.078, 7.63, -8.478], [1.546, 2.185, -8.458], [-1.55, 6.521, -8.441], [-1.538, 1.094, -6.94], [-4.614, 5.444, -6.93], [0.001, 4.355, -6.938], [-3.081, 4.346, -6.932], [0.001, 0.006, -6.93], [-1.545, 5.436, -6.916], [-1.541, 6.529, -5.382], [-3.08, 3.262, -5.391], [-4.616, 6.531, -5.387], [-3.079, 7.622, -5.392], [-1.538, 2.178, -5.391], [0.003, 3.266, -5.396], [-3.079, 4.354, -3.848], [-1.539, 5.442, -3.848], [-6.157, 4.354, -3.848], [-4.618, 5.442, -3.848], [0.0, 4.354, -3.848], [-1.539, 1.088, -3.848], [-1.539, 6.531, -2.309], [-3.079, 3.265, -2.309], [-4.618, 6.531, -2.309], [-3.079, 7.619, -2.309], [-1.539, 2.177, -2.309], [0.0, 3.265, -2.309], [-3.079, 4.354, -0.77], [-1.539, 5.442, -0.77], [-6.157, 4.354, -0.77], [-4.618, 5.442, -0.77], [0.0, 4.354, -0.77], [-1.539, 1.088, -0.77], [-1.539, 6.531, 0.77], [-3.079, 3.265, 0.77], [-4.618, 6.531, 0.77], [-3.079, 7.619, 0.77], [-1.539, 2.177, 0.77], [0.0, 3.265, 0.77], [-3.079, 4.354, 2.309], [-1.539, 5.442, 2.309], [-6.157, 4.354, 2.309], [-4.618, 5.442, 2.309], [0.0, 4.354, 2.309], [-1.539, 1.088, 2.309], [-1.539, 6.531, 3.848], [-3.079, 3.265, 3.848], [-4.618, 6.531, 3.848], [-3.079, 7.619, 3.848], [-1.539, 2.177, 3.848], [0.0, 3.265, 3.848], [-3.078, 4.352, 5.393], [-1.538, 5.438, 5.392], [-6.157, 4.356, 5.378], [-4.616, 5.442, 5.386], [-0.0, 4.348, 5.398], [-1.542, 1.087, 5.391], [1.544, 2.18, 6.916], [-1.54, 6.525, 6.926], [-3.075, 7.62, 6.914], [-1.544, 2.172, 6.93], [-0.004, 3.26, 6.947], [-3.079, 3.261, 6.948], [0.0, 0.022, 8.423], [-4.601, 5.429, 8.447], [1.52, 5.422, 8.467], [-1.538, 5.438, 8.481], [-3.079, 4.343, 8.492], [-0.005, 4.326, 8.528], [-3.084, 7.665, 9.944], [-4.582, 6.536, 9.957], [-1.584, 6.566, 9.981], [-1.529, 2.161, 9.98], [0.008, 3.192, 10.008], [-3.035, 3.283, 10.091], [2.992, 4.33, 11.528], [-4.532, 5.593, 11.582], [-2.682, 4.588, 11.607], [-1.442, 1.244, 11.63], [0.079, 2.85, 12.196], [-0.353, 6.292, 12.217], [-3.194, 6.713, 13.373], [-4.63, 4.472, 13.484], [1.477, 5.118, 13.915], [-1.604, 4.005, 14.028], [0.64, 2.389, 15.085], [-0.792, 6.628, 15.091], [-3.14, 5.061, 16.01], [-3.184, 8.343, 15.984], [-0.075, 4.519, 16.924], [-1.618, 2.344, 16.924], [-4.688, 6.144, 17.867], [-1.636, 7.257, 17.867], [-2.387, 4.521, 18.757], [2.222, 4.523, 18.753], [-0.085, 2.9, 19.686], [-0.076, 6.149, 19.696], [-3.161, 6.694, 20.597], [-4.707, 4.524, 20.601]]}, "structure_relaxed_in_r2scan": {"lattice_angstrom": [[3.079, 4.354, 0.0], [-6.157, 4.354, 0.0], [2.933, -1.917, 37.319]], "species": ["Nb", "Nb", "Te", "Te", "Nb", "Nb", "Nb", "Nb", "C", "C", "Si", "C", "Si", "Si", "C", "Si", "Si", "Si", "C", "C", "C", "Si", "C", "C", "Si", "Si", "C", "C", "Si", "Si", "Si", "C", "Si", "C", "Si", "C", "Si", "C", "Si", "C", "Si", "C", "Si", "C", "Si", "C", "Si", "C", "Si", "C", "Si", "C", "Si", "C", "Si", "C", "Si", "C", "Si", "C", "Si", "C", "Si", "C", "Si", "C", "Si", "C", "Si", "C", "Si", "C", "Si", "C", "Si", "C", "Si", "C", "Si", "C", "Si", "Si", "C", "Si", "C", "C", "Si", "C", "C", "C", "Si", "Si", "C", "Si", "Si", "Si", "C", "C", "Si", "C", "Si", "C", "Nb", "Nb", "Nb", "Nb", "Nb", "Nb", "Te", "Te", "Nb", "Nb", "Nb", "Nb", "Nb", "Nb", "Te", "Te", "Nb", "Nb", "Nb", "Nb"], "cartesian_positions_angstrom": [[-4.622, 5.867, -15.804], [-1.442, 6.973, -15.783], [-2.179, 4.207, -14.865], [2.21, 4.38, -14.828], [-0.018, 2.597, -13.69], [0.013, 6.046, -13.552], [-3.041, 6.479, -13.46], [-4.557, 4.258, -13.175], [-0.002, 3.387, -11.619], [-3.158, 3.236, -11.594], [-1.532, 2.288, -11.527], [-3.001, 7.638, -11.547], [1.526, 2.271, -11.5], [-1.535, 6.452, -11.398], [-1.525, 1.118, -10.035], [0.017, 4.372, -10.036], [-3.104, 4.324, -10.044], [0.011, 0.02, -10.043], [-4.617, 5.458, -10.002], [-1.554, 5.372, -9.926], [0.015, 3.275, -8.486], [-1.532, 2.192, -8.477], [-3.092, 3.255, -8.48], [-3.078, 7.635, -8.48], [1.547, 2.188, -8.459], [-1.552, 6.524, -8.44], [-1.536, 1.098, -6.936], [-4.614, 5.446, -6.926], [0.004, 4.36, -6.936], [-3.082, 4.35, -6.932], [0.002, 0.008, -6.934], [-1.544, 5.438, -6.912], [-1.541, 6.53, -5.383], [-3.08, 3.264, -5.389], [-4.616, 6.532, -5.388], [-3.078, 7.623, -5.391], [-1.538, 2.179, -5.391], [0.002, 3.268, -5.393], [-3.079, 4.354, -3.848], [-1.539, 5.442, -3.848], [-6.157, 4.354, -3.848], [-4.618, 5.442, -3.848], [0.0, 4.354, -3.848], [-1.539, 1.088, -3.848], [-1.539, 6.531, -2.309], [-3.079, 3.265, -2.309], [-4.618, 6.531, -2.309], [-3.079, 7.619, -2.309], [-1.539, 2.177, -2.309], [0.0, 3.265, -2.309], [-3.079, 4.354, -0.77], [-1.539, 5.442, -0.77], [-6.157, 4.354, -0.77], [-4.618, 5.442, -0.77], [0.0, 4.354, -0.77], [-1.539, 1.088, -0.77], [-1.539, 6.531, 0.77], [-3.079, 3.265, 0.77], [-4.618, 6.531, 0.77], [-3.079, 7.619, 0.77], [-1.539, 2.177, 0.77], [0.0, 3.265, 0.77], [-3.079, 4.354, 2.309], [-1.539, 5.442, 2.309], [-6.157, 4.354, 2.309], [-4.618, 5.442, 2.309], [0.0, 4.354, 2.309], [-1.539, 1.088, 2.309], [-1.539, 6.531, 3.848], [-3.079, 3.265, 3.848], [-4.618, 6.531, 3.848], [-3.079, 7.619, 3.848], [-1.539, 2.177, 3.848], [0.0, 3.265, 3.848], [-3.077, 4.355, 5.394], [-1.537, 5.441, 5.392], [-6.154, 4.358, 5.376], [-4.615, 5.445, 5.385], [0.001, 4.35, 5.397], [-1.539, 1.088, 5.391], [1.547, 2.186, 6.917], [-1.535, 6.529, 6.928], [-3.07, 7.625, 6.907], [-1.54, 2.176, 6.931], [-0.001, 3.265, 6.947], [-3.074, 3.263, 6.948], [0.006, 0.031, 8.418], [-4.59, 5.433, 8.444], [1.521, 5.428, 8.464], [-1.532, 5.443, 8.481], [-3.069, 4.348, 8.493], [-0.002, 4.33, 8.53], [-3.077, 7.674, 9.924], [-4.578, 6.548, 9.949], [-1.578, 6.579, 9.982], [-1.516, 2.158, 9.986], [0.015, 3.187, 9.998], [-3.031, 3.295, 10.103], [3.011, 4.296, 11.534], [-4.468, 5.61, 11.579], [-2.717, 4.607, 11.612], [-1.426, 1.196, 11.619], [0.07, 2.796, 12.208], [-0.308, 6.325, 12.205], [-3.228, 6.712, 13.393], [-4.645, 4.467, 13.476], [1.438, 5.092, 13.917], [-1.623, 4.015, 14.009], [0.614, 2.366, 15.098], [-0.831, 6.634, 15.125], [-3.166, 5.052, 16.001], [-3.204, 8.324, 15.984], [-0.074, 4.502, 16.911], [-1.641, 2.337, 16.898], [-4.696, 6.14, 17.877], [-1.662, 7.252, 17.88], [-2.398, 4.514, 18.751], [2.21, 4.527, 18.755], [-0.114, 2.896, 19.685], [-0.085, 6.142, 19.687], [-3.192, 6.685, 20.584], [-4.727, 4.515, 20.573]]}}], "notes_on_the_results": {"notes": ["the search could add or remove atoms at the chemical potentials given, as if from a reservoir, and the interface energy includes what that gained; had the two crystals been their only source, with pure elements left over, the same cells would give 1.81 J/m², or less if those elements reacted in turn"]}, "run_times": ["structure search with the learned potential PET-MAD (122 atoms): 923 s on 16 vCPUs (AMD EPYC).", "r²SCAN relaxation in our DFT code (122 atoms): 192 s on 16 vCPUs (AMD EPYC).", "r²SCAN single point in our DFT code (122 atoms): 406 s on 16 vCPUs (Intel Xeon)."]}